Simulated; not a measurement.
{"formula": "La3LuSe6", "space_group": "Pnnm", "property": "formation and cohesive energy", "units": {"formation energy": "eV per atom", "cohesive energy": "eV per atom"}, "notes": ["The measured volume is a single paper's, mostly at room temperature, and other papers' can differ from it by 1 or 2%.", "These energies are for 0 K, without zero-point motion, and without spin–orbit coupling unless their method names it.", "The starting structure is a measured one from the Crystallography Open Database, with 40 atoms in the primitive cell.", "A method without structure_from relaxed the crystal itself. Its time sums all of its runs on this crystal, with any search of magnetic orders. A method with structure_from starts from that ground state, whose runs its time leaves out, and so does one with relaxed_again_from, which then relaxes the crystal by its own method. Runs on elements and free atoms, which many crystals share, are mostly left out too. Machines differ, so like runs' times can differ severalfold. K-points are counted before symmetry."], "calculated": {"the local density approximation": [{"method": "LDA", "program": "our DFT code", "notes": ["Its PAW files were made for PBE, and in tests two programs' LDA formation energies typically differed by 0.01 eV per atom, and by 0.02 in oxides."], "values": {"formation energy": -2.013}, "volume_above_measured_percent": -4.4, "vCPU_hours": 1.7, "longest_run": "Our DFT code, LDA single point with band energies (40 atoms, 24 k-points, bands at 48 k-points): 2.8 min on 16 vCPUs (AMD EPYC)"}], "GGAs": [{"method": "AM05", "program": "VASP 6.6.1", "values": {"formation energy": -1.972}, "volume_above_measured_percent": -1.1}, {"method": "BLYP", "program": "our DFT code", "values": {"formation energy": -2.035}, "volume_above_measured_percent": 9.7, "vCPU_hours": 0.76, "longest_run": "Our DFT code, BLYP single point (40 atoms, 8 k-points, spin-polarised): 57 s on 4 vCPUs (AMD EPYC)"}, {"method": "PBE", "program": "VASP 6.6.1", "values": {"formation energy": -1.989}, "volume_above_measured_percent": 3.3}, {"method": "PBE", "program": "our DFT code", "values": {"formation energy": -1.991}, "volume_above_measured_percent": 3.2, "vCPU_hours": 0.71, "longest_run": "Our DFT code, PBE single point (40 atoms, 8 k-points, spin-polarised): 56 s on 4 vCPUs (AMD EPYC)"}, {"method": "PBEsol", "program": "our DFT code", "values": {"formation energy": -1.997}, "volume_above_measured_percent": -1.8, "vCPU_hours": 0.85, "longest_run": "Our DFT code, PBEsol single point with band energies (40 atoms, 24 k-points, bands at 68 k-points): 60 s on 16 vCPUs (AMD EPYC)"}, {"method": "PBEsol", "program": "VASP 6.6.1", "values": {"formation energy": -1.994}, "volume_above_measured_percent": -1.7}, {"method": "revPBE", "program": "our DFT code", "values": {"formation energy": -1.935}, "volume_above_measured_percent": 5.7, "vCPU_hours": 0.73, "longest_run": "Our DFT code, revPBE single point with band energies (40 atoms, 24 k-points, bands at 51 k-points): 59 s on 16 vCPUs (AMD EPYC)"}, {"method": "RPBE", "program": "our DFT code", "values": {"formation energy": -1.919}, "volume_above_measured_percent": 6.7, "vCPU_hours": 0.69, "longest_run": "Our DFT code, RPBE single point (40 atoms, 8 k-points, spin-polarised): 56 s on 4 vCPUs (AMD EPYC)"}], "GGAs with dispersion forces": [{"method": "BEEF-vdW", "program": "VASP 6.6.1", "values": {"formation energy": -2.009}, "volume_above_measured_percent": 5.0}, {"method": "optB86b-vdW", "program": "VASP 6.6.1", "values": {"formation energy": -2.044}, "volume_above_measured_percent": 0.7}, {"method": "optB88-vdW", "program": "VASP 6.6.1", "values": {"formation energy": -2.082}, "volume_above_measured_percent": 2.6}, {"method": "PBE+D3", "program": "our DFT code", "values": {"formation energy": -2.031}, "volume_above_measured_percent": -0.8, "vCPU_hours": 1.1, "longest_run": "Our DFT code, PBE+D3 single point with band energies (40 atoms, 24 k-points, bands at 68 k-points): 1.8 min on 16 vCPUs (AMD EPYC)"}, {"method": "rev-vdW-DF2", "program": "VASP 6.6.1", "values": {"formation energy": -2.038}, "volume_above_measured_percent": 0.8}, {"method": "revPBE+D3", "program": "our DFT code", "values": {"formation energy": -2.047}, "volume_above_measured_percent": -2.1, "vCPU_hours": 1.0, "longest_run": "Our DFT code, revPBE+D3 relaxation (40 atoms, 16 k-points, 6 steps): 73 s on 16 vCPUs (Intel Xeon)"}, {"method": "rVV10", "program": "VASP 6.6.1", "values": {"formation energy": -1.989}, "volume_above_measured_percent": 5.1}, {"method": "vdW-DF-cx", "program": "VASP 6.6.1", "values": {"formation energy": -2.033}, "volume_above_measured_percent": -0.9}, {"method": "vdW-DF2", "program": "VASP 6.6.1", "values": {"formation energy": -2.064}, "volume_above_measured_percent": 11.8}, {"method": "vdW-DF3-opt2", "program": "VASP 6.6.1", "values": {"formation energy": -2.036}, "volume_above_measured_percent": 0.4}], "meta-GGAs": [{"method": "LAK", "program": "VASP 6.6.1", "values": {"formation energy": -2.197}, "volume_above_measured_percent": 7.2, "notes_on_the_results": {"notes": ["Its formation energy is from double hcp La (space group P6_3/mmc, antiferromagnetic in LAK, unlike the real metal), hcp Lu (space group P6_3/mmc, ferromagnetic in LAK, unlike the real metal) and trigonal Se (space group P3_121)."]}}, {"method": "r²SCAN", "program": "our DFT code", "values": {"formation energy": -2.299, "cohesive energy": 5.43}, "volume_above_measured_percent": 2.8, "vCPU_hours": 0.9, "longest_run": "Our DFT code, r²SCAN single point with band energies (40 atoms, 24 k-points, bands at 68 k-points): 64 s on 16 vCPUs (AMD EPYC)", "notes_on_the_results": {"notes": ["Its formation energy is from double hcp La (space group P6_3/mmc), hcp Lu (space group P6_3/mmc, ferromagnetic in r²SCAN, unlike the real metal; the moments lower it by about 25 meV per atom) and trigonal Se (space group P3_121)."]}}, {"method": "r²SCAN", "program": "VASP 6.6.1", "values": {"formation energy": -2.299, "cohesive energy": 5.43}, "volume_above_measured_percent": 2.9, "notes_on_the_results": {"notes": ["Its formation energy is from double hcp La (space group P6_3/mmc), hcp Lu (space group P6_3/mmc, ferromagnetic in r²SCAN, unlike the real metal; the moments lower it by about 25 meV per atom) and trigonal Se (space group P3_121)."]}}, {"method": "r²SCAN+D3", "program": "our DFT code", "values": {"formation energy": -2.322}, "volume_above_measured_percent": 1.0, "vCPU_hours": 1.5, "longest_run": "Our DFT code, r²SCAN+D3 relaxation (40 atoms, 16 k-points, 6 steps): 89 s on 16 vCPUs (Intel Xeon)", "notes_on_the_results": {"notes": ["Its formation energy is from double hcp La (space group P6_3/mmc), hcp Lu (space group P6_3/mmc, ferromagnetic in r²SCAN+D3, unlike the real metal; the moments lower it by about 25 meV per atom) and trigonal Se (space group P3_121)."]}}, {"method": "r²SCAN+D4", "program": "our DFT code", "values": {"formation energy": -2.313}, "volume_above_measured_percent": 1.7, "vCPU_hours": 1.1, "longest_run": "Our DFT code, r²SCAN+D4 single point (40 atoms, 48 k-points): 74 s on 16 vCPUs (Intel Xeon)", "notes_on_the_results": {"notes": ["Its formation energy is from double hcp La (space group P6_3/mmc), hcp Lu (space group P6_3/mmc, ferromagnetic in r²SCAN+D4, unlike the real metal; the moments lower it by about 25 meV per atom) and trigonal Se (space group P3_121)."]}}, {"method": "r²SCAN+rVV10", "program": "our DFT code", "values": {"formation energy": -2.31, "cohesive energy": 5.66}, "volume_above_measured_percent": 1.2, "vCPU_hours": 0.96, "longest_run": "Our DFT code, r²SCAN+rVV10 single point with band energies (40 atoms, 24 k-points, bands at 68 k-points): 71 s on 16 vCPUs (AMD EPYC)", "notes_on_the_results": {"notes": ["Its formation energy is from double hcp La (space group P6_3/mmc), hcp Lu (space group P6_3/mmc, ferromagnetic in r²SCAN+rVV10, unlike the real metal; the moments lower it by about 25 meV per atom) and trigonal Se (space group P3_121)."]}}, {"method": "SCAN", "program": "VASP 6.6.1", "values": {"formation energy": -2.248}, "volume_above_measured_percent": 2.2, "notes_on_the_results": {"notes": ["Its formation energy is from double hcp La (space group P6_3/mmc), hcp Lu (space group P6_3/mmc, ferromagnetic in SCAN, unlike the real metal) and trigonal Se (space group P3_121)."]}}], "hybrid functionals": [{"method": "B3LYP", "program": "our DFT code", "values": {"formation energy": -2.279}, "volume_above_measured_percent": 7.5, "vCPU_hours": 4.0, "longest_run": "Our DFT code, B3LYP relaxation (40 atoms, 10 k-points, 6 steps): 5.0 min on 32 vCPUs (AMD EPYC)", "notes_on_the_results": {"notes": ["Its formation energy is from double hcp La (space group P6_3/mmc), hcp Lu (space group P6_3/mmc, ferromagnetic in the lowest state that our search found in B3LYP, unlike the real metal) and trigonal Se (space group P3_121)."]}}, {"method": "HSE06", "program": "our DFT code", "values": {"formation energy": -2.244}, "volume_above_measured_percent": 2.2, "vCPU_hours": 5.5, "longest_run": "Our DFT code, HSE06 relaxation (40 atoms, 10 k-points, 5 steps): 7.1 min on 32 vCPUs (Intel Xeon)", "notes_on_the_results": {"notes": ["Its formation energy is from double hcp La (space group P6_3/mmc), hcp Lu (space group P6_3/mmc, ferromagnetic in the lowest state that our search found in HSE06, unlike the real metal; the moments lower it by about 45 meV per atom) and trigonal Se (space group P3_121)."]}}, {"method": "HSE06+D3", "program": "our DFT code", "values": {"formation energy": -2.323}, "volume_above_measured_percent": -3.0, "vCPU_hours": 2.8, "longest_run": "Our DFT code, HSE06+D3 relaxation (40 atoms, 10 k-points, 5 steps): 2.7 min on 32 vCPUs (AMD EPYC)", "notes_on_the_results": {"notes": ["Its formation energy is from double hcp La (space group P6_3/mmc), hcp Lu (space group P6_3/mmc, ferromagnetic in the lowest state that our search found in HSE06+D3, unlike the real metal; the moments lower it by about 45 meV per atom) and trigonal Se (space group P3_121)."]}}, {"method": "HSEsol", "program": "our DFT code", "values": {"formation energy": -2.271}, "volume_above_measured_percent": -0.9, "vCPU_hours": 34, "longest_run": "Our DFT code, HSEsol relaxation (40 atoms, 10 k-points, 6 steps): 56 min on 32 vCPUs (Intel Xeon)", "notes_on_the_results": {"notes": ["Its formation energy is from double hcp La (space group P6_3/mmc), hcp Lu (space group P6_3/mmc, ferromagnetic in the lowest state that our search found in HSEsol, unlike the real metal) and trigonal Se (space group P3_121)."]}}, {"method": "PBE0", "program": "our DFT code", "values": {"formation energy": -2.274}, "volume_above_measured_percent": 2.3, "vCPU_hours": 4.0, "longest_run": "Our DFT code, PBE0 relaxation (40 atoms, 10 k-points, 5 steps): 3.7 min on 32 vCPUs (AMD EPYC)", "notes_on_the_results": {"notes": ["Its formation energy is from double hcp La (space group P6_3/mmc), hcp Lu (space group P6_3/mmc, ferromagnetic in the lowest state that our search found in PBE0, unlike the real metal) and trigonal Se (space group P3_121)."]}}, {"method": "r²SCAN0", "program": "our DFT code", "values": {"formation energy": -2.467}, "volume_above_measured_percent": 2.4, "vCPU_hours": 3.3, "longest_run": "Our DFT code, r²SCAN0 relaxation (40 atoms, 10 k-points, 5 steps): 3.1 min on 32 vCPUs (AMD EPYC)", "notes_on_the_results": {"notes": ["Its formation energy is from double hcp La (space group P6_3/mmc), hcp Lu (space group P6_3/mmc, ferromagnetic in the lowest state that our search found in r²SCAN0, unlike the real metal) and trigonal Se (space group P3_121)."]}}, {"method": "r²SCANh", "program": "our DFT code", "values": {"formation energy": -2.37}, "volume_above_measured_percent": 2.7, "vCPU_hours": 3.0, "longest_run": "Our DFT code, r²SCANh relaxation (40 atoms, 10 k-points, 4 steps): 2.1 min on 32 vCPUs (AMD EPYC)", "notes_on_the_results": {"notes": ["Its formation energy is from double hcp La (space group P6_3/mmc), hcp Lu (space group P6_3/mmc, ferromagnetic in the lowest state that our search found in r²SCANh, unlike the real metal) and trigonal Se (space group P3_121)."]}}]}, "without_a_value": [{"methods": ["HSE06 in VASP"], "why": "It gave no result. The cell is over our size limit for HSE06 in VASP, which counts its volume, electrons and k-points."}, {"methods": ["r²SCAN in ABINIT"], "why": "It gave no result. Our own script stopped ABINIT's run of band energies, because its log had been silent for 30 minutes. But ABINIT logs only the first k-point of such a run, so it was probably still working. That is listed as an error, though the stop was ours."}, {"methods": ["revTPSS in VASP"], "why": "Our set-up doesn't run it."}, {"methods": ["MS2 in VASP"], "why": "It gave no result. It was stopped before it finished."}, {"methods": ["r²SCAN-L in VASP"], "why": "Our set-up doesn't run it."}, {"methods": ["OFR2 in VASP"], "why": "Our set-up doesn't run it."}]}